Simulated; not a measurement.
{"formula": "CsSbF6", "space_group": "R-3", "property": "point defect", "of": {"defect": "Ge on Sb's site"}, "method": {"name": "r²SCAN supercell at one k-point, searched from several starting structures in PBEsol, relaxed in VASP, given its energies by single points in our DFT code, corrected for its size, and set against HSE06's band edges", "program": "VASP 6.6.1 for the supercells' structures, with our DFT code for their energies, our DFT code for the band edges and the permittivity, and pydefect 0.10.1 for the correction", "known_error": "Twenty-four acceptors' levels were 0.26 eV from measured ones on average, and mostly too deep, and localised holes were up to 0.8 eV too deep; formation energies were 0.5 eV off for Schottky and Frenkel pairs, nearly all in halides, and a like calculation of neutral oxygen vacancies was 0.8 eV off. All those tests but the oxygen vacancies' had VASP's energies for the supercells, and not our DFT code's. The cells weren't relaxed again in our DFT code, which would usually change the energies only slightly. A capture's relaxation and emission peak are more sensitive to that."}, "notes": ["Charges from +1 to −1 were calculated, in a supercell of 48 atoms whose images lie 9.5 Å apart. There, at one mean-value k-point, away from Γ, VASP relaxed eleven defect structures with PBEsol, and then, with r²SCAN, the best at each charge that the defect held. A relaxation stops, often at its first step in the second functional, once it is predicted to gain under 4 meV more in the first or 8 meV in the second, and that gain is counted. One that runs out of steps may have up to 50 meV left. The size correction (after Kumagai and Oba) uses a static permittivity of 4.6 to 4.8 by axis.", "No charge more negative than −1 was calculated, so any level at which this Ge takes electrons into its own s shell is missing. Only the nearest neighbours are listed, so longer bonds may be left out. HSE06 often makes so wide a gap too narrow, by a few tenths of an eV or, in the widest, by over 2 eV, so levels may lie further from one edge or both than is given, and one just inside the true gap may be missed. The edges' error also passes into the formation energies of charged states, and of those with a shallow or localised carrier.", "The remaining notes are on the crystal's structure and ground state.", "The gap of a halide in r²SCAN is typically 25 to 35% too narrow, by our tests."], "caution": "Some of these results are doubtful; see the notes after them.", "structure": {"cell": {"a": 7.867, "c": 8.088}, "sites": [["Cs", "3a", 0, 0, 0], ["Sb", "3b", 0, 0, 0.5], ["F", "18f", 0.051, 0.2156, 0.6376]], "relaxed_in": "r²SCAN", "starting_structure": "a measured one from the Crystallography Open Database"}, "values": {"host_band_gap_eV": 7.85, "stable_charges": [0, -1], "further_charges_may_be_stable": true, "transition_levels": [{"charges": "0/-1", "above_valence_band_eV": 4.33, "below_conduction_band_eV": 3.53, "kind": "hole localised at the defect"}], "formation_energy_with_fermi_level_at_valence_band_top_eV": {"+1": null, "0": 0.29, "-1": 4.62}, "formation_energy_with_fermi_level_in_mid_gap_eV": 0.29, "growth_for_these_energies": {"favours_the_defect": "most", "chemical_potentials_from_elements_at_0_K_eV": {"Ge": -8.28, "Sb": -9.4}, "in_equilibrium_with": ["F₂ gas at 1000 K and 1 bar", "solid CsGeF₅ (structure by analogy)"]}, "unpaired_electrons": {"0": 1, "-1": 0}, "capture_of_a_carrier": {"charge_before": 0, "captures": "electron", "zero_phonon_line_eV": 3.53, "relaxation_energy_eV": 2.51, "mean_phonon_energy_meV": 55, "huang_rhys_factor": 45.5, "classical_barrier_to_nonradiative_capture_eV": 0.1, "emission_peak_if_radiative_eV": 1.02, "emission_width_at_300_K_eV": 0.99}}, "ground_state": {"method": "r²SCAN", "program": "our DFT code", "energy_above_hull_meV_per_atom": 0, "magnetic_order": "none"}, "notes_on_the_results": {"notes": ["Aligned by the mean electrostatic potential, HSE06's valence-band top lies 1.15 eV below r²SCAN's, and its conduction-band bottom 0.44 eV above r²SCAN's, whose gap is 6.27 eV with the supercell's settings. These values leave out spin–orbit coupling, which hardly changes the ground state's gap. Unless it is said below, a deep level stays put while those edges move, so its depth changes by that edge's shift.", "The formation energies and levels are from single points in our DFT code with r²SCAN, at the same k-point, on the structures that VASP relaxed: the perfect cell's and the defect's at charges of +1, 0 and −1, and also as the trapped hole distorts it. The elements' energies are our DFT code's too, as the chemical potentials are. The structures, the spins, the orbitals that decide which states count and the relaxation that follows a capture are VASP's. So are r²SCAN's own gap and band edges above, and the energy by which the perfect crystal traps a carrier, which therefore compares only roughly with the energies here.", "At the level (0/−1) the hole is localised on a pair of F that were 2.59 Å apart. Its energy is taken from the orbital that it empties, in the distorted cell with that orbital filled, since r²SCAN would spread it out, and moves with the valence-band top from r²SCAN to HSE06. It isn't known whether the defect can turn positive, since no starting structure put a second hole into the first one's distortion.", "At a charge of −1, it has 6 F at 1.83 Å, where Sb had 6 F at 1.90 Å. At a charge of 0 the defect has the localised hole. It is shared by two F, which close from 2.59 to 1.97 Å and hold 53% and 46% of its orbital.", "At a charge of +1 it or the atoms near it can rearrange, but the best such structure that was found didn't come out stable: it has 4 F at 1.72 Å, where Sb had 6 F at 1.90 Å (of which 2 F are now 3.32 to 3.39 Å away), and lies 1.3 Å off the site, and one F atom has moved 1.5 Å off its site, and two F have formed a bond of 1.42 Å.", "At a charge of 0 the defect can capture an electron from the conduction-band bottom, which frees 3.53 eV. The atoms then move, by 6.7 amu^½ Å in mass-weighted distance, and give 2.51 eV to phonons, so the emission peaks at 1.02 eV. Of that relaxation, 0.54 eV is the correction for the cell's size, mostly for the ions' polarisation beyond it. The motion and its forces are only those within the cell. By the forces that set off that motion, the phonons' mean energy is 55 meV, and so the Huang–Rhys factor is 45. That makes the band 0.88 eV wide at half its height in the cold, and 0.99 eV at 300 K. The two states' parabolas cross 0.10 eV up, which is the classical barrier to capture without light. Any error in HSE06's gap passes into these energies. Stiff modes rule the phonons' mean energy, so the Huang–Rhys factor is a lower bound. The electron is taken from its band's edge, though by this method it first traps itself in this crystal, by 1.34 eV, which would lower the zero-phonon line by as much. In our tests in GaN, this method's emission peaks were 0.15 to 0.9 eV too low.", "By this method a hole also traps itself in the perfect crystal, by 1.59 eV, so no more than the rest of its depth binds it to the defect.", "F₂ is taken as no richer than at 1000 K and 1 bar, and all else is at 0 K. With the Fermi level less than 3.23 eV below the conduction-band bottom its energy is below zero, so it would form until it had pushed the Fermi level back.", "With two or more holes, this defect may have a lower structure than the search found, since the atoms around it can then bond or move in more ways than were tried. So the values that this is likeliest to change aren't given, and the others are for the structures that were found."]}, "run_times": {"this_property": ["Our DFT code, r²SCAN single point (8 atoms, 81 k-points): 8 s on 4 vCPUs (Intel Xeon).", "Our DFT code, HSE06 single point with band energies (8 atoms, 54 k-points, bands at 1 k-point): 19 s on 16 vCPUs (AMD EPYC).", "Our DFT code, r²SCAN single point with band energies (8 atoms, 128 k-points, bands at 4 k-points): 13 s on 4 vCPUs (Intel Xeon).", "Our DFT code, r²SCAN DFPT Γ-point phonons, permittivity and Born charges with their ground state (8 atoms, 81 k-points, further k-points of its own for the field's response): 20 s on 16 vCPUs (AMD EPYC).", "pydefect, finite-size charge corrections, 19 runs: 2 to 3 s each on 4 vCPUs, summing to 41 s.", "Our DFT code, r²SCAN single point, 5 runs (48 atoms, 1 k-point): from 15 s to 77 s (spin-polarised) on 4 vCPUs (Intel Xeon), summing to 3.4 min.", "Our DFT code, r²SCAN single point with band energies (8 atoms, 128 k-points, bands at 16 k-points): 9 s on 4 vCPUs (Intel Xeon).", "Its runs, timed or not, include those on the perfect crystal, and any on an element, but not those behind its hull of competing phases."]}}